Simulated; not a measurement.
{"formula": "CdZn7Se8", "space_group": "F-43m", "property": "pair of antisites", "of": {"defect": "Cd and Zn on each other's sites", "charge": 0}, "method": {"name": "r²SCAN supercell, relaxed in a fixed cell", "program": "dft", "known_error": "It wasn't checked against measurement; in seven tests a larger cell changed it by up to 0.34 eV, and may change it by more where the two atoms aren't neighbours or leave their sites."}, "notes": ["Two nearby atoms of unlike elements, from among Cd and Zn, were exchanged in a supercell of 64 atoms that repeats every 11.5 Å, and all atoms were relaxed in the fixed cell.", "Only the neutral defect was calculated, though in a crystal with a gap a charged one may cost less.", "An element's sites are numbered in the order in which the structure lists them.", "The remaining notes are on the crystal's structure and ground state.", "The gap in r²SCAN is typically 20 to 30% too narrow, by our tests."], "structure": {"cell": {"a": 11.452}, "sites": [["Cd", "4a", 0, 0, 0], ["Zn", "4b", 0.5, 0.5, 0.5], ["Zn", "24g", 0.0007, 0.25, 0.25], ["Se", "16e", 0.3749, 0.3749, 0.3749], ["Se", "16e", 0.8692, 0.8692, 0.8692]], "relaxed_in": "r²SCAN", "starting_structure": "an ordered model of a disordered alloy, made by putting other elements into a structure from the Materials Project or the Crystallography Open Database and relaxing it with the learned potential PET-OMat"}, "values": {"energy_to_exchange_two_nearby_atoms_eV": -0.22}, "ground_state": {"method": "r²SCAN", "program": "dft", "energy_above_hull_meV_per_atom": 12, "magnetic_order": "none"}, "notes_on_the_results": {"notes": ["The cheapest pair is Cd–Zn1 (5.73 Å), whose exchange takes −0.22 eV. Since that is below zero, the crystal is lower with some atoms exchanged than in this order.", "The mean distance to the atoms that were nearest to each site goes from 2.60 to 2.44 Å with Zn on Cd's site (4 Se) and from 2.48 to 2.63 Å with Cd on Zn1's site (4 Se).", "The crystal's gap in r²SCAN is 1.68 eV, and the swap leaves no level deep in it, and no free electrons or holes.", "A learned potential (PET-OMat) gave DFT its first guesses, and found no other low minimum by pushing the atoms around this pair, leaving aside any in which it goes back. Also relaxed: Cd–Zn2 (4.05 Å), 0.06 eV higher."]}, "run_times": {"this_property": ["The learned potential PET-OMat, relaxations of a supercell with an antisite pair (64 atoms, 2 defect positions): 28 s on 16 vCPUs (AMD EPYC).", "r²SCAN relaxation in a fixed cell, 3 runs (64 atoms, 4 k-points): from 52 s (4 steps) to 2.1 min (3 steps) on 4 vCPUs, summing to 4.2 min.", "r²SCAN single point, 7 runs: from 8 s (16 atoms, 16 k-points) to 3.9 min (64 atoms, 3×3×3 k-mesh) on 4 vCPUs, summing to 15 min.", "r²SCAN single point (64 atoms, 3×3×3 k-mesh): 5 s on one H100 GPU.", "Together these used 85 vCPU-minutes and 5 s of an H100.", "Its runs, timed or not, include those on the perfect crystal."]}}